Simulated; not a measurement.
{"formula": "Na2In2IrO6", "space_group": "C2/m", "property": "Mössbauer parameters", "of": {"nucleus": "193Ir"}, "method": {"name": "r²SCAN", "program": "dft", "known_error": "These runs use the DFT code's usual PAW data, as the ground state did."}, "notes": ["The hyperfine field rests on the calculated magnetic order, leaves out its orbital and dipolar parts, which can be as large, and isn't given as a value. It has hardly been tested at this nucleus, and may be several times off.", "Spin–orbit coupling is left out, which can move the gradients at and beside In and Ir. In our tests it moved some heavy elements' by next to nothing, and Bi's in Bi₂Se₃ by over half.", "The gradients are those of the magnetic state, whose order, uneven filling of the orbitals or slight distortion can give a site a gradient or an asymmetry that the structure's symmetry forbids.", "The gradient at Ir depends on how its open d shell is filled, which spin–orbit coupling, left out here, can change. In our tests on four salts of Fe with nearly degenerate d orbitals, the splittings were mostly 1.6 to 3 times too large.", "The remaining notes are on the crystal's structure and ground state.", "The magnetic orders were compared without spin–orbit coupling, which is strong on Ir, and can change which is lowest.", "r²SCAN can choose the wrong magnetic order, or give one to a crystal that really has none."], "caution": "The crystal's structure or ground state is in some doubt; see the notes after the results.", "structure": {"cell": {"a": 5.622, "b": 9.478, "c": 5.701, "beta": 108.08}, "sites": [["Na", "4g", 0, 0.1612, 0], ["In", "4h", 0, 0.3376, 0.5], ["Ir", "2c", 0, 0, 0.5], ["O", "4i", 0.2451, 0, 0.2986], ["O", "8j", 0.2158, 0.1572, 0.6961]], "relaxed_in": "r²SCAN", "starting_structure": "a calculated one from the Alexandria database"}, "values": {"sites": {"Ir": {"isomer_shift_mm_per_s": -0.95, "quadrupole_splitting_mm_per_s": -5.18, "Vzz_1e21_V_per_m2": -32.6, "asymmetry": 0.44, "Vzz_axis": "at 77° to its shortest bond (to O)", "contact_hyperfine_field_T": null}}}, "ground_state": {"method": "r²SCAN", "program": "dft", "energy_above_hull_meV_per_atom": 74, "magnetic_order": "ferromagnetic", "kind_of_order_is_decided_in_this_method": false}, "notes_on_the_results": {"notes": ["The parameters are for atoms at rest. Velocities are for the γ ray of 73 keV. The splitting has the sign of eQVzz, for the ground level's tabulated quadrupole moment Q of +751 mb (Stone, IAEA, INDC(NDS)-0833, 2021).", "At Ir the calculation gives a contact hyperfine field of −23.7 T, counted as positive along the crystal's net spin moment.", "By Löwdin's projections in the DFT code, Ir's d orbitals hold 7.03 electrons, and dxy + dx²−y² − (dxz + dyz)/2 − dz² is −0.42, with z along the axis of Vzz. These counts move charge from anions to cations, so they compare only between sites with like neighbours, and to about 0.03 electron. A positive imbalance makes Vzz more positive, but uneven p orbitals, which aren't counted, often outweigh it.", "The isomer shift is against Ir metal, from the density at the nucleus by a straight line that is fitted to the measured shifts of 7 sites. So few sites make the known error itself unsure, and five of them are complex ions, which we calculated in salts of our own choice.", "The remaining notes are on the crystal's structure and ground state.", "The magnetic order is undecided, since the lowest states are too close to rank with confidence.", "Without a U, the gap in r²SCAN of a compound with moments on an open d shell can be several times too narrow.", "We don't give the band gap with spin–orbit coupling, which is in doubt."]}, "run_times": {"this_property": ["r²SCAN single point with electric field gradients (11 atoms, 1,584 k-points, spin-polarised): 96 s on 16 vCPUs (Intel Xeon).", "r²SCAN single point with electric field gradients on a coarser k-mesh as a check (11 atoms, 648 k-points, spin-polarised): 1.9 min on 4 vCPUs (Intel Xeon).", "r²SCAN single point (11 atoms, 648 k-points, spin-polarised): 86 s on 16 vCPUs (Intel Xeon).", "Together these used 56 vCPU-minutes."]}}